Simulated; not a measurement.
{"formula": "Gd2PtAl6Si4", "space_group": "R-3m", "property": "plasma frequency and Fermi velocity", "method": {"name": "r²SCAN", "program": "The DFT code and BoltzTraP2 26.3.1", "known_error": "In our tests on 28 metals, its plasma frequencies missed the measured ones by 13% in the median and were mostly too high, most of all in the magnets Fe and FeSn, at 1.7 and 2.6 times the measured."}, "notes": ["BoltzTraP2 interpolated the bands from 612 irreducible k-points. The sums over the Fermi surface are at 300 K, without spin–orbit coupling. The plasma frequency is Drude's, unscreened. All electrons are taken to have one mean free path λ, which isn't calculated. Correlations that make electrons heavier are left out.", "These are the figures of the magnetic order that is given, and can change much with that order.", "The remaining notes are on the crystal's structure and ground state.", "r²SCAN can choose the wrong magnetic order in a metal."], "caution": "The crystal's structure or ground state is in some doubt; see the notes after the results.", "structure": {"cell": {"a": 4.154, "c": 51.229}, "sites": [["Gd", "6c", 0, 0, 0.4334], ["Pt", "3a", 0, 0, 0], ["Al", "6c", 0, 0, 0.0493], ["Al", "6c", 0, 0, 0.1848], ["Al", "6c", 0, 0, 0.3183], ["Si", "6c", 0, 0, 0.1353], ["Si", "6c", 0, 0, 0.2668]], "relaxed_in": "r²SCAN", "starting_structure": "a measured one from the Crystallography Open Database"}, "values": {"plasma_frequency_eV": 3.75, "rms_fermi_velocity_1e5_m_per_s": 6.84, "resistivity_times_mean_free_path_1e-16_ohm_m2": 25.1, "lowest_plasma_frequency_eV": 1.81, "highest_plasma_frequency_eV": 4.42, "resistivity_times_mean_free_path_along_best_axis_1e-16_ohm_m2": 18.4, "resistivity_times_mean_free_path_along_worst_axis_1e-16_ohm_m2": 91.2, "spin_polarisation_of_current_percent": 8}, "ground_state": {"method": "r²SCAN", "program": "dft", "energy_above_hull_meV_per_atom": 0, "magnetic_order": "ferromagnetic", "kind_of_order_is_decided_in_this_method": false}, "notes_on_the_results": {"notes": ["The plasma frequency is 4.42 eV in the ab plane and 1.81 along c, with a root mean square of 3.75.", "The resistivity times λ is 18.4 × 10⁻¹⁶ Ω m² in the ab plane and 91.2 along c, with a harmonic mean of 25.1.", "The mean plasma frequency is 2.76 eV for the majority spin and 2.55 eV for the minority spin, which add in squares. In these sums the two spins have 0.12 and 0.10 states per eV and atom, with root-mean-square velocities of 6.86 and 6.81 × 10⁵ m/s. With one relaxation time, the current's spin polarisation is 8%, in favour of the majority spin.", "The remaining notes are on the crystal's structure and ground state.", "The magnetic order is undecided, since the lowest states are too close to rank with confidence.", "A further run with spin–orbit coupling ended with markedly other moments than the ground state's, which may or may not be the coupling's doing."]}, "run_times": {"this_property": ["r²SCAN single point with band energies, 8 runs (13 atoms, 512 k-points, spin-polarised): from 21 s (bands at 40 k-points) to 47 s (bands at 320 k-points) on 16 vCPUs (AMD EPYC), summing to 4.6 min.", "BoltzTraP2, band interpolation and Boltzmann transport, 4 runs (13 atoms): from 6 s (10 bands, 40 irreducible k-points) to 8 s (11 bands, 240 irreducible k-points) on 4 vCPUs (AMD EPYC), summing to 29 s.", "Together these used 75 vCPU-minutes."]}}